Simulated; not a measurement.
{"formula": "SrIn2Ga", "space_group": "Amm2", "property": "orbital make-up of the electronic states", "method": {"name": "r²SCAN, with Löwdin's projections of the states", "program": "our DFT code", "known_error": "In our tests on 61 crystals, our DFT code and VASP agreed within 0.05 eV on a centre and 1 point on a share nine times in ten, but another choice of orbitals often changes a share by 10 to 60% of itself, and typically moves a centre by 0.1 eV, or by 0.3 for an early metal's d and 0.7 for a metal's p."}, "notes": ["Our DFT code projects the states on free atoms' orbitals, made orthogonal by Löwdin's method, and our own script averages over energy, so counts and shares are approximate.", "A shell's centre is the mean energy of the middle 80% of its filled states, over all its element's atoms, and its marks are the means around their 10% and 90% points. Its count includes its share of the bonds, so a formally empty shell has one too.", "Energies are from the Fermi level, and states are counted down to −17 eV. A shell may have gaps between its marks, so its centre is a mean and needn't be a level. Weight in a distant band can pull a mark far out, and the centre too.", "Densities of states are of both spins, and are converged to about 5%, except beside narrow peaks and in dips. Those at the Fermi level are averaged over about 0.1 eV, so beside a steep edge they take in its tail.", "The rest of the states lies in shells that aren't named, such as most elements' outer s, or in no orbital, as between the atoms. Most metals' empty p shells aren't projected on, so their neighbours' counts and shares take in part of that weight.", "The empty d shell of Sr is projected on for the shares, and not for the counts.", "The d shell of Sr is wide enough to take in part of the neighbours' states, so its weight at the Fermi level can be too high.", "These states are calculated without spin–orbit coupling, which would split In 5p."], "structure": {"cell": {"a": 7.397, "b": 4.841, "c": 11.905}, "sites": [["Sr", "2a", 0, 0, 0], ["Sr", "2b", 0.5, 0, 0.1767], ["In", "2a", 0, 0, 0.2869], ["In", "2b", 0.5, 0, 0.8797], ["In", "4c", 0.2983, 0, 0.4754], ["Ga", "4c", 0.1899, 0, 0.7063]], "relaxed_in": "r²SCAN", "starting_structure": "a calculated one from the Alexandria database"}, "values": {"filled_shells": {"In 5s": {"electrons_per_atom": 1.2, "centre_eV": -5.66, "lower_mark_eV": -8.5, "upper_mark_eV": -1.9}, "In 5p": {"electrons_per_atom": 2.2, "centre_eV": -2.94, "lower_mark_eV": -7.2, "upper_mark_eV": -0.7}, "Ga 4s": {"electrons_per_atom": 1.3, "centre_eV": -6.0, "lower_mark_eV": -8.7, "upper_mark_eV": -1.7}, "Ga 4p": {"electrons_per_atom": 2.2, "centre_eV": -2.84, "lower_mark_eV": -6.9, "upper_mark_eV": -0.6}}, "states_at_the_fermi_level_per_eV_per_atom": 0.33, "mean_states_per_eV_per_atom_in_ranges_from_the_fermi_level": {"−1.5 to 0 eV": 0.36, "−0.3 to 0 eV": 0.36, "0 to 0.3 eV": 0.4, "0 to 1.5 eV": 0.48}, "shares_at_the_fermi_level_percent": {"In 5p": 33, "Sr 4d": 26, "Ga 4p": 22, "In 5s": 9, "Ga 4s": 6, "the rest": 5}, "states_at_the_fermi_level_per_eV_per_atom_of_its_element": {"Sr 4d": 0.34, "In 5s": 0.061, "In 5p": 0.21, "Ga 4s": 0.076, "Ga 4p": 0.29}}, "ground_state": {"method": "r²SCAN", "program": "our DFT code", "energy_above_hull_meV_per_atom": 102, "magnetic_order": "none"}, "notes_on_the_results": {"notes": ["Within 1.5 eV of the Fermi level the density of states, per eV and atom and averaged over about 0.1 eV, is highest (0.62) at +0.95 eV. Within 1.5 eV of the Fermi level it is lowest (0.32) at −0.05 eV."]}, "run_times": {"this_property": ["Our DFT code, r²SCAN single point with density of states, 2 runs (8 atoms, 320 k-points, 2,025-point k-mesh for the density of states): 51 to 55 s each on 16 vCPUs (AMD EPYC).", "Of these, the runs added for the analysis of the shells (methods run: r²SCAN) used 14 vCPU-minutes.", "Of these, the runs added for the analysis of the Fermi level (methods run: r²SCAN) used 15 vCPU-minutes.", "A calculation may also rest on runs that weren't added for it."]}}